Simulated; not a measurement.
{"material": "Pm-3m YZn(100) on Pnma Cr₃C₂(001)", "family": "joints between two conductors", "design": {"substrate": "Cr3C2", "film": "YZn", "fit": 1}, "method": "One abrupt interface between two stoichiometric slabs in vacuum, at 0 K, with the film strained to the substrate. Indices are on the axes of each space group's standard setting. Each crystal was relaxed beforehand in r²SCAN+rVV10 in VASP. The learned potential PET-MAD ranked its faces and endings, and with D3 chose the arrangement, and but for magnetic metals and some other magnets set the film's thinning and inner displacements and each slab's far face, which DFT holds as they are. r²SCAN+rVV10 in our DFT code (PAW, 480 eV, dipole correction) relaxed up to 6 Å on each side of the interface, and the same atoms of each slab alone, for up to three pairs of endings. The values are those of the pair with the highest work of separation less the cost of its two cuts, which is the potential's less what the bare slabs gain in DFT.", "check_against_measurements": {"summary": "The works were compared with published values for 30 pairs. The 6 pairs of solid elements, whose values rest on estimated surface energies, were 0.27 J/m² off (root mean square), but the 24 of a metal on a carbide, nitride or boride, mostly measured as liquid drops and then raised by 28% (the median by which the solid metals' calculated surface energies exceed their liquids' measured surface tensions), were 1.3 J/m² too high on average, and their differences hardly beat predicting none (1.15 against 1.26 J/m²). The work functions of 41 faces, nearly all of elements, were 0.31 eV off, and 0.11 eV too low on average. Works between other compounds, and the distance, are unchecked. About a fifth of the library was added after this comparison: most of its magnets, ordered alloys and semimetals, every crystal of over 24 atoms, and those with Pr, Nd or a noble gas.", "properties": {"work of separation": {"bar": "missed, with an error in a change of 1.18 J/m², against a bar of 0.45 and 1.44 for predicting no change", "least_change_taken_as_resolved": "1.45 J/m²"}, "contact potential": {"bar": "missed, with an error in a change of 0.41 eV, against a bar of 0.30 and 0.82 for predicting no change", "least_change_taken_as_resolved": "0.45 eV"}}}, "warnings": ["Cr₃C₂ is taken to have no magnetic order, and so has no spin here, whether or not r²SCAN would give it a moment.", "Nothing tests how far the two crystals would react in time, or whether this interface could be grown. Other faces, endings or oxygen contents can give very different values."], "substrate": {"formula": "Cr3C2", "space_group": "Pnma", "lattice_lengths_A": [5.432, 2.79, 11.383], "face": "(001)", "cells_in_the_ending": 1, "outer_planes_before_relaxing": "Cr, CrC at 0.4 Å, CrC at 1.8 Å, Cr at 2.2 Å", "on_the_relaxed_bare_face": "each element's outermost atom lies at a depth of 0.0 Å for Cr and 0.4 Å for C", "bare_work_function_eV": 4.78}, "film": {"formula": "YZn", "space_group": "Pm-3m", "lattice_lengths_A": [3.553, 3.553, 3.553], "face": "(100)", "cells_in_the_ending": 1, "outer_planes_before_relaxing": "Zn, Y at 1.8 Å", "on_the_relaxed_bare_face": "each element's outermost atom lies at a depth of 0.0 Å for Zn and 1.7 Å for Y", "note": "The lattice lengths are the unstrained crystal's, and the bare levels the strained film's.", "bare_work_function_eV": 4.29}, "fit": "5 cells of YZn(100) on 4 of Cr₃C₂(001), with [02-1] along [1-20], in 60.6 Å² and 120 atoms; the film is strained by −0.7% and −3.3% in the plane and +2.0% along its normal", "values": {"work_of_separation_J_per_m2": 3.3, "shortest_distance_across_A": 2.16, "contact_potential_eV": -0.49}, "standard_errors": {"work_of_separation_J_per_m2": 0.07, "contact_potential_eV": 0.53, "shortest_distance_across_A": 0.18}, "definitions": {"work_of_separation_J_per_m2": "The energy to part the interface into two relaxed slabs, with the film still strained.", "shortest_distance_across_A": "The shortest distance between an atom of the substrate and one of the film.", "contact_potential_eV": "The film's work function less the substrate's, on the bare faces that join.", "standard_errors": "Rough allowances for tied endings, a field in a slab, charge in r²SCAN's bands or a semimetal's gap on the k-mesh. They aren't statistical, and leave out the method's own error."}, "search": ["the learned potential PET-MAD, with D3's dispersion, relaxed 32 placings of 4 pairs of endings, and has a work of separation of 3.31 J/m² for this one", "Cr₃C₂ ends, before relaxing and in one cell of its face, in Cr, CrC at 0.4 Å, CrC at 1.8 Å, Cr at 2.2 Å", "YZn ends, before relaxing and in one cell of its face, in Zn, Y at 1.8 Å"], "other_endings": ["in the same DFT with YZn ending in Y, Zn at 1.8 Å, which ranks 0.16 J/m² behind: contact potential −1.55 eV and work of separation 3.15 J/m², with a bare work function of 3.23 eV for YZn and Y–C nearest across (its joined cell's furthest atom, of C, moved 0.43 Å)", "in the same DFT with Cr₃C₂ ending in CrC, CrC at 0.9 Å, Cr at 2.3 Å, CrC at 2.7 Å and YZn ending in Y, Zn at 1.8 Å, which ranks 0.33 J/m² behind: contact potential −1.04 eV and work of separation 2.97 J/m², with a bare work function of 4.27 eV for Cr₃C₂, a bare work function of 3.23 eV for YZn and Y–C nearest across (its joined cell's furthest atom, of C, moved 0.37 Å)", "another pair of endings ties with the first, in this ranking or in the potential's alone, so its values could have come first"], "bonding": "shortest distance across 2.16 Å (Zn–C, the film's atom first); contacts within 1.17 times their covalent radii and 0.7 Å of both atoms' shortest: Zn–C 3.3 per nm² at 2.16–2.20 Å, Zn–Cr 23.1 per nm² at 2.42–2.79 Å, Y–Cr 1.6 per nm² at 3.15 Å", "structure": {"cell_A": [[5.58, 5.432, 0.0], [-5.58, 5.432, 0.0], [0.0, 0.0, 38.4]], "symbols": "C Cr Cr C Cr Cr C C Cr Cr C Cr Cr C Cr Cr C C Cr Cr C Cr Cr C Cr Cr C C Cr Cr C Cr Cr C Cr Cr C C Cr Cr C Cr Cr C Cr Cr C C Cr Cr C Cr Cr C Cr Cr C C Cr Cr C Cr Cr C Cr Cr C C Cr Cr C Cr Cr C Cr Cr C C Cr Cr Y Zn Y Zn Y Zn Y Zn Y Zn Y Zn Y Zn Y Zn Y Zn Y Zn Y Zn Y Zn Y Zn Y Zn Y Zn Y Zn Y Zn Y Zn Y Zn Y Zn", "substrate_atoms": 80, "positions_from_the_learned_potential_A": [[-0.7, 8.59, 7.3], [-2.1, 7.23, 7.46], [3.48, 4.4, 7.84], [-0.7, 5.9, 8.03], [-0.7, 8.24, 9.39], [-2.1, 6.19, 9.61], [3.49, 4.19, 9.84], [-0.7, 6.76, 10.97], [-0.7, 10.16, 11.19], [-2.09, 8.09, 11.57], [3.49, 4.88, 12.71], [-0.71, 6.45, 12.99], [-0.69, 9.16, 13.53], [-2.1, 7.6, 13.8], [3.5, 5.38, 14.92], [-0.71, 7.47, 15.35], [-0.71, 9.46, 15.58], [-2.1, 6.84, 16.62], [3.46, 3.47, 16.85], [-0.71, 5.46, 16.99], [2.09, 3.15, 7.3], [0.69, 1.8, 7.46], [0.69, 4.4, 7.84], [-3.49, 5.9, 8.03], [2.09, 2.8, 9.39], [0.69, 0.76, 9.61], [0.7, 4.19, 9.84], [-3.49, 6.76, 10.97], [2.09, 4.73, 11.19], [0.7, 2.66, 11.57], [0.7, 4.88, 12.71], [-3.49, 6.44, 13.0], [2.09, 3.71, 13.51], [0.7, 2.17, 13.8], [0.7, 5.39, 14.92], [2.08, 2.04, 15.38], [2.1, 4.03, 15.51], [0.72, 1.39, 16.63], [0.71, 3.55, 16.86], [-3.44, 5.52, 17.22], [2.09, 8.59, 7.3], [0.69, 7.23, 7.46], [0.69, 9.83, 7.84], [2.09, 5.9, 8.03], [2.09, 8.24, 9.39], [0.69, 6.19, 9.61], [0.7, 9.62, 9.84], [2.09, 6.76, 10.97], [-3.49, 4.73, 11.19], [0.7, 8.09, 11.57], [-4.88, 4.88, 12.72], [2.1, 6.45, 12.99], [-3.49, 3.73, 13.55], [0.7, 7.6, 13.79], [-4.87, 5.36, 14.99], [2.1, 7.47, 15.37], [-3.5, 4.02, 15.66], [0.7, 6.79, 16.55], [0.66, 8.85, 16.89], [2.14, 5.46, 17.05], [-0.7, 3.15, 7.3], [3.48, 7.23, 7.46], [-2.1, 4.4, 7.84], [4.88, 5.9, 8.03], [-0.7, 2.8, 9.39], [3.48, 6.19, 9.61], [-2.09, 4.19, 9.84], [-0.7, 1.32, 10.97], [-0.7, 4.73, 11.19], [-2.09, 2.66, 11.57], [-2.1, 4.88, 12.72], [-0.69, 1.01, 12.99], [-0.71, 3.73, 13.53], [-2.09, 2.17, 13.8], [-2.12, 5.36, 14.98], [-0.68, 2.04, 15.36], [-0.71, 4.01, 15.55], [3.49, 6.81, 16.59], [-2.07, 3.44, 16.96], [4.87, 5.54, 17.03], [-0.11, 7.79, 31.1], [1.01, 5.62, 29.42], [-0.11, 7.79, 27.55], [1.01, 5.62, 25.76], [-0.1, 7.79, 23.95], [1.1, 5.46, 22.12], [-0.13, 7.79, 20.95], [0.71, 6.42, 18.79], [3.24, 6.7, 31.1], [4.36, 4.53, 29.42], [3.24, 6.71, 27.55], [4.36, 4.54, 25.76], [3.24, 6.71, 23.95], [4.21, 4.65, 22.09], [3.28, 6.62, 20.13], [-0.93, 9.52, 18.98], [-1.23, 4.53, 31.1], [-0.11, 2.36, 29.42], [-1.22, 4.53, 27.55], [-0.1, 2.36, 25.76], [-1.22, 4.54, 23.95], [-0.15, 2.44, 22.07], [-1.19, 4.5, 19.96], [-0.17, 2.09, 18.57], [2.12, 3.44, 31.1], [-2.34, 6.71, 29.42], [2.13, 3.45, 27.55], [-2.34, 6.71, 25.76], [2.13, 3.45, 23.95], [-2.43, 6.64, 22.18], [2.0, 3.59, 19.91], [-1.89, 7.01, 18.77], [-4.57, 5.61, 31.1], [-3.45, 3.45, 29.42], [-4.57, 5.62, 27.55], [-3.45, 3.45, 25.76], [-4.57, 5.62, 23.95], [-3.23, 3.52, 22.03], [-4.5, 5.71, 20.36], [1.89, 8.84, 19.02]], "relaxed_positions_A": [[-0.7, 8.59, 7.3], [-2.1, 7.23, 7.46], [3.48, 4.4, 7.84], [-0.7, 5.9, 8.03], [-0.7, 8.24, 9.39], [-2.1, 6.19, 9.61], [3.49, 4.19, 9.84], [-0.7, 6.76, 10.97], [-0.7, 10.16, 11.19], [-2.09, 8.09, 11.57], [3.49, 4.89, 12.7], [-0.71, 6.45, 13.0], [-0.69, 9.16, 13.53], [-2.1, 7.61, 13.8], [3.5, 5.38, 14.91], [-0.71, 7.48, 15.35], [-0.7, 9.47, 15.6], [-2.09, 6.83, 16.61], [3.46, 3.48, 16.84], [-0.69, 5.46, 17.02], [2.09, 3.15, 7.3], [0.69, 1.8, 7.46], [0.69, 4.4, 7.84], [-3.49, 5.9, 8.03], [2.09, 2.8, 9.39], [0.69, 0.76, 9.61], [0.7, 4.19, 9.84], [-3.49, 6.76, 10.97], [2.09, 4.73, 11.19], [0.7, 2.66, 11.57], [0.69, 4.89, 12.71], [-3.49, 6.45, 13.0], [2.09, 3.73, 13.51], [0.7, 2.19, 13.79], [0.69, 5.39, 14.94], [2.08, 2.05, 15.34], [2.11, 4.04, 15.53], [0.71, 1.39, 16.6], [0.72, 3.51, 16.83], [-3.47, 5.56, 17.18], [2.09, 8.59, 7.3], [0.69, 7.23, 7.46], [0.69, 9.83, 7.84], [2.09, 5.9, 8.03], [2.09, 8.24, 9.39], [0.69, 6.19, 9.61], [0.7, 9.62, 9.84], [2.09, 6.76, 10.97], [-3.49, 4.73, 11.19], [0.7, 8.09, 11.57], [-4.88, 4.89, 12.71], [2.09, 6.45, 12.99], [-3.49, 3.75, 13.55], [0.69, 7.62, 13.8], [-4.87, 5.36, 15.0], [2.09, 7.48, 15.34], [-3.5, 4.02, 15.66], [0.7, 6.79, 16.56], [0.66, 8.87, 16.92], [2.13, 5.48, 17.06], [-0.7, 3.15, 7.3], [3.48, 7.23, 7.46], [-2.1, 4.4, 7.84], [4.88, 5.9, 8.03], [-0.7, 2.8, 9.39], [3.48, 6.19, 9.61], [-2.09, 4.19, 9.84], [-0.7, 1.32, 10.97], [-0.7, 4.73, 11.19], [-2.09, 2.66, 11.57], [-2.1, 4.89, 12.7], [-0.69, 1.01, 13.0], [-0.71, 3.75, 13.53], [-2.1, 2.19, 13.79], [-2.12, 5.36, 15.02], [-0.67, 2.05, 15.31], [-0.72, 4.01, 15.57], [3.48, 6.78, 16.5], [-2.09, 3.39, 16.95], [4.86, 5.61, 17.05], [-0.14, 7.87, 31.17], [0.98, 5.71, 29.49], [-0.13, 7.88, 27.62], [0.98, 5.71, 25.83], [-0.13, 7.88, 24.02], [1.04, 5.52, 22.19], [-0.16, 7.87, 20.97], [0.73, 6.59, 18.75], [3.21, 6.79, 31.17], [4.33, 4.62, 29.49], [3.22, 6.79, 27.62], [4.33, 4.62, 25.83], [3.22, 6.79, 24.02], [4.19, 4.71, 22.18], [3.24, 6.71, 20.29], [-0.99, 9.62, 18.99], [-1.25, 4.61, 31.17], [-0.13, 2.45, 29.49], [-1.25, 4.62, 27.62], [-0.13, 2.45, 25.83], [-1.25, 4.62, 24.02], [-0.14, 2.56, 22.15], [-1.21, 4.61, 20.02], [-0.25, 2.21, 18.62], [2.1, 3.53, 31.17], [-2.37, 6.79, 29.49], [2.1, 3.53, 27.62], [-2.36, 6.79, 25.83], [2.1, 3.53, 24.02], [-2.45, 6.69, 22.25], [1.97, 3.7, 19.95], [-1.91, 7.12, 18.75], [-4.6, 5.7, 31.17], [-3.48, 3.53, 29.49], [-4.6, 5.71, 27.62], [-3.48, 3.53, 25.83], [-4.6, 5.71, 24.02], [-3.26, 3.65, 22.06], [-4.55, 5.81, 20.42], [1.9, 8.92, 19.04]], "largest_force_eV_per_A": 0.078}, "run_times": ["structure search with the learned potential PET-MAD and D3 (120 atoms): 171 s on 16 vCPUs (AMD EPYC).", "r²SCAN+rVV10 relaxation of a slab in our DFT code, 6 runs (80 to 120 atoms): 79 to 637 s each on 16 vCPUs (AMD EPYC).", "r²SCAN+rVV10 single point of a slab in our DFT code, 6 runs (40 to 120 atoms): 39 to 508 s each on 16 vCPUs (AMD EPYC, Intel Xeon).", "r²SCAN+rVV10 relaxation of a slab in our DFT code (40 atoms): 111 s on 16 vCPUs (AMD EPYC).", "r²SCAN+rVV10 relaxation of a slab in our DFT code (40 atoms): 130 s on 16 vCPUs (AMD EPYC).", "r²SCAN+rVV10 single point of a slab in our DFT code (40 atoms): 81 s on 16 vCPUs (AMD EPYC)."]}